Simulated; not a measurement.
{"formula": "NdIrSi3", "space_group": "I4mm", "property": "Seebeck coefficient against doping and temperature", "of": {"carriers": "holes"}, "method": {"name": "Boltzmann equation at a constant relaxation time, on HSE06's bands without spin–orbit coupling, as our own script fitted them to its levels and r²SCAN's", "program": "Our DFT code and BoltzTraP2 26.3.1", "known_error": "In our tests on five undoped semimetals at 300 K, it had the wrong sign in two, and missed the measured coefficients by 8 to 79 μV/K, while it gave another, Fe₂VAl, a false gap of about 1 eV. In later tests with our DFT code on ScAs and WSi₂, whose bands overlap by over 1 eV, it had the right signs, and missed their small coefficients by up to 7 μV/K. Our only test on a doped crystal whose bands overlap by over 0.1 eV in r²SCAN was Cu₃SbSe₄, which is really a semiconductor, and there it missed measured coefficients by up to 370 μV/K. Those tests were with spin–orbit coupling."}, "notes": ["Each mass is that of one parabolic band with as many holes and the same conductivity or Seebeck coefficient. Those are of the holes alone, and count the undoped crystal's own among them.", "The values without an axis are for grains of all orientations side by side.", "While one sign of carrier conducts, the coefficient depends on how the relaxation time changes with energy, and not on its length. The second set of values has scattering in proportion to the density of states, which in doped crystals missed measurements by more, nearly always falling short, and sometimes had the wrong sign. Among undoped semimetals it had the measured sign in CoSi, NbP, NbAs, TaAs and ScAs, but on r²SCAN's bands not in Fe₂VAl.", "Doping only moves the Fermi level in the static crystal's bands, which is crude at 10²¹ per cm³. Phonon drag and polarons are left out, and whether the crystal can be so doped or so heated isn't calculated.", "The remaining notes are on the crystal's structure and ground state.", "Nd is calculated as trivalent, with its 4f electrons held in the core, so their moment and levels are left out. Its PAW file is pslibrary's, regenerated with an added f projector that was set by agreement with VASP.", "The ground state's values with spin–orbit coupling are our DFT code's without it, plus the changes that VASP finds in r²SCAN, since our DFT code can't add it with our PAW files that hold 4f electrons in the core."], "caution": "Some of these results are doubtful; see the notes after them.", "values": {"net_doping_per_cm3": [1e+18, 1e+19, 1e+20, 1e+21], "seebeck_coefficient_microvolt_per_K": {"300 K": [4, 4, 4, 3], "600 K": [7, 7, 7, 6], "900 K": [8, 8, 8, 7]}, "seebeck_coefficient_with_scattering_by_density_of_states_microvolt_per_K": {"300 K": [10, 10, 9, 5], "600 K": [15, 15, 15, 11], "900 K": [18, 18, 18, 14]}, "seebeck_coefficient_by_axis_microvolt_per_K": {"a": {"300 K": [4, 4, 4, 3], "600 K": [6, 6, 6, 5], "900 K": [6, 6, 6, 5]}, "c": {"300 K": [5, 5, 4, 4], "600 K": [9, 9, 9, 8], "900 K": [13, 13, 13, 12]}}, "conductivity_over_relaxation_time_1e18_per_ohm_m_s": {"300 K": [390, 390, 390, 400], "600 K": [390, 390, 390, 400], "900 K": [390, 390, 390, 400]}, "conductivity_over_relaxation_time_by_axis_1e18_per_ohm_m_s": {"a": {"300 K": [400, 400, 400, 420], "600 K": [400, 400, 400, 410], "900 K": [400, 400, 400, 410]}, "c": {"300 K": [360, 360, 360, 380], "600 K": [360, 360, 360, 380], "900 K": [360, 360, 360, 380]}}, "undoped_seebeck_coefficient_microvolt_per_K": {"300 K": 4, "600 K": 7, "900 K": 8}, "undoped_seebeck_coefficient_with_scattering_by_density_of_states_microvolt_per_K": {"300 K": 10, "600 K": 15, "900 K": 18}, "undoped_seebeck_coefficient_by_axis_microvolt_per_K": {"a": {"300 K": 4, "600 K": 6, "900 K": 6}, "c": {"300 K": 5, "600 K": 9, "900 K": 13}}, "undoped_conductivity_over_relaxation_time_1e18_per_ohm_m_s": {"300 K": 390, "600 K": 390, "900 K": 390}, "undoped_conductivity_over_relaxation_time_by_axis_1e18_per_ohm_m_s": {"a": {"300 K": 400, "600 K": 400, "900 K": 400}, "c": {"300 K": 360, "600 K": 360, "900 K": 360}}, "undoped_carriers_of_each_sign_per_cm3": {"300 K": 3.4e+21, "600 K": 3.4e+21, "900 K": 3.4e+21}, "fermi_level_below_the_valence_band_top_eV": {"300 K": [0.86, 0.86, 0.86, 0.94], "600 K": [0.86, 0.86, 0.87, 0.94], "900 K": [0.86, 0.86, 0.87, 0.94]}, "conductivity_mass_in_electron_masses": {"300 K": [0.52, 0.52, 0.52, 0.51], "600 K": [0.53, 0.53, 0.53, 0.52], "900 K": [0.53, 0.53, 0.53, 0.52]}, "seebeck_mass_in_electron_masses": {"300 K": [1.3, 1.3, 1.2, 1.0], "600 K": [1.2, 1.2, 1.1, 1.0], "900 K": [1.1, 1.1, 1.1, 0.98]}, "highest_power_factor_over_relaxation_time_1e10_W_per_m_K2_s": {"300 K": 0.72, "600 K": 1.8, "900 K": 2.5}, "doping_at_that_power_factor_per_cm3": {"300 K": 1e+17, "600 K": 1e+19, "900 K": 2e+20}, "seebeck_coefficient_at_that_power_factor_microvolt_per_K": {"300 K": 4, "600 K": 7, "900 K": 8}, "overlap_of_these_bands_eV": 2.27}, "structure": {"cell": {"a": 4.246, "c": 9.818}, "sites": [["Nd", "2a", 0, 0, 0], ["Ir", "2a", 0, 0, 0.3445], ["Si", "2a", 0, 0, 0.5848], ["Si", "4b", 0, 0.5, 0.2357]], "relaxed_in": "r²SCAN", "starting_structure": "a calculated one from the Materials Project"}, "ground_state": {"method": "r²SCAN", "program": "our DFT code", "energy_above_hull_meV_per_atom": 0, "magnetic_order_without_4f_moments": "none"}, "notes_on_the_results": {"notes": ["The bands are r²SCAN's, corrected by a fit to HSE06's own levels at 80 k-points. Near the edges the fit misses a point that is left out of it by about 10 meV, on average.", "The bands have an overlap of 2.27 eV, against an overlap of 2.02 eV in r²SCAN. A narrow gap or an overlap can change much with the method, and these results with it. The 4f electrons of Nd are held in the core. That leaves out their moments, which would scatter the carriers, and their levels, which may lie in the gap and trap them.", "Within 0.3 eV of their top, the valence bands have maxima at a point near k = (0, 0, 0.69) (2 valleys) and at a point near k = (0.25, 0, 1) (4 valleys, 0.28 eV lower). Here k is in the reciprocal axes of the conventional cell. Valleys with a barrier of under 15 meV between them count as one.", "These bands leave out spin–orbit coupling, which our DFT code can't give with the PAW files that we made to hold 4f in the core. It would change the coefficient wherever it splits or moves a band's edge. In VASP's r²SCAN, the bands have an overlap of 1.93 eV with it, and an overlap of 1.83 eV without.", "BoltzTraP2 interpolated the bands from 780 k-points that symmetry leaves distinct, and misses further points in and around the overlap by about 7 meV.", "If the real crystal has a gap, even HSE06 may leave it too narrow or closed, since the structure was relaxed without one, which can move the bonds that set it.", "The undoped crystal's own electrons and holes change the coefficient by 10 μV/K or more up to 10²¹ per cm³ at 300 K, up to 10²¹ at 600 K and up to 10²¹ at 900 K, and the second set's often at heavier doping and lower temperature too. Those values hang on the overlap, and on giving electrons and holes the same relaxation time.", "The undoped values hang on the overlap, and the coefficient above all on the assumption that electrons and holes have the same relaxation time.", "The highest power factor is sought among the dopings of 10¹⁷ to 10²¹ per cm³ that give the coefficient the carriers' own sign, and leave the Fermi level within 0.5 eV of the overlap. At 300 K it is still rising at one of those limits. At 300, 600 and 900 K its coefficient is under 100 μV/K in size, so the carriers' own conduction of heat would leave a poor thermoelectric."]}, "run_times": {"this_property": ["Our DFT code, r²SCAN single point with band energies, 7 runs (5 atoms, 600 k-points): from 8 s (bands at 23 k-points) to 21 s (bands at 233 k-points) on 4 vCPUs (AMD EPYC), summing to 97 s.", "Gaussian-process model of a hybrid's correction to the bands, 4 runs: 2 s each on 4 vCPUs (AMD EPYC), summing to 8 s.", "Our DFT code, HSE06 single point with band energies, 3 runs (5 atoms, 75 k-points, light settings): from 79 s (bands at 20 k-points) to 2.2 min (bands at 28 k-points) on 16 vCPUs (AMD EPYC), summing to 4.8 min.", "BoltzTraP2, band interpolation and Boltzmann transport (5 atoms, 8 bands, 780 irreducible k-points): 34 s on 4 vCPUs (AMD EPYC).", "BoltzTraP2, band interpolation and search for valleys (5 atoms, 8 bands, 780 irreducible k-points): 28 s on 4 vCPUs (AMD EPYC).", "Together these used 88 vCPU-minutes."]}}